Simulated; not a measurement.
{"formula": "CuZnSe2", "space_group": "P3m1", "property": "orbital make-up of the electronic states", "method": {"name": "r²SCAN, with Löwdin's projections of the states", "program": "our DFT code", "known_error": "In our tests on 61 crystals, our DFT code and VASP agreed within 0.05 eV on a centre and 1 point on a share nine times in ten, but another choice of orbitals often changes a share by 10 to 60% of itself, and typically moves a centre by 0.1 eV, or by 0.3 for an early metal's d and 0.7 for a metal's p."}, "notes": ["Our DFT code projects the states on free atoms' orbitals, made orthogonal by Löwdin's method, and our own script averages over energy, so counts and shares are approximate.", "A shell's centre is the mean energy of the middle 80% of its filled states, over all its element's atoms, and its marks are the means around their 10% and 90% points. Its count includes its share of the bonds, so a formally empty shell has one too.", "In our tests against measurement (in arXiv:1505.05245 and arXiv:2007.11150), r²SCAN put the d states of Zn and Cd 1.6 to 3.2 eV too high.", "Energies are from the Fermi level, and states are counted down to −12 eV, or −17 for Zn 3d and Se 4p. A shell may have gaps between its marks, so its centre is a mean and needn't be a level. Weight in a distant band can pull a mark far out, and the centre too.", "Densities of states are of both spins, and are converged to about 5%, except beside narrow peaks and in dips. Those at the Fermi level are averaged over about 0.1 eV, so beside a steep edge they take in its tail.", "The rest of the states lies in shells that aren't named, such as most elements' outer s, or in no orbital, as between the atoms. Most metals' empty p shells aren't projected on, so their neighbours' counts and shares take in part of that weight.", "These states are calculated without spin–orbit coupling, which would split Se 4p."], "caution": "The crystal's structure or ground state is in some doubt; see the notes after the results.", "values": {"filled_shells": {"Cu 3d": {"electrons_per_atom": 9.6, "centre_eV": -2.28, "lower_mark_eV": -3.6, "upper_mark_eV": -0.8}, "Zn 3d": {"electrons_per_atom": 10.0, "centre_eV": -6.52, "lower_mark_eV": -6.7, "upper_mark_eV": -6.0}, "Se 4p": {"electrons_per_atom": 5.0, "centre_eV": -2.74, "lower_mark_eV": -5.2, "upper_mark_eV": -0.5}}, "states_at_the_fermi_level_per_eV_per_atom": 0.46, "mean_states_per_eV_per_atom_in_ranges_from_the_fermi_level": {"−1.5 to 0 eV": 0.89, "−0.3 to 0 eV": 0.61, "0 to 0.3 eV": 0.38, "0 to 1.5 eV": 0.17}, "shares_at_the_fermi_level_percent": {"Se 4p": 63, "Cu 3d": 32, "Zn 3d": 1, "the rest": 4}, "states_at_the_fermi_level_per_eV_per_atom_of_its_element": {"Cu 3d": 0.59, "Zn 3d": 0.023, "Se 4p": 0.58}}, "structure": {"cell": {"a": 3.887, "c": 6.551}, "sites": [["Cu", "1a", 0, 0, 0], ["Zn", "1b", "1/3", "2/3", 0.494], ["Se", "1a", 0, 0, 0.6332], ["Se", "1b", "1/3", "2/3", 0.1212]], "relaxed_in": "r²SCAN", "starting_structure": "a calculated one from the Alexandria database"}, "ground_state": {"method": "r²SCAN", "program": "our DFT code", "energy_above_hull_meV_per_atom": 50, "magnetic_order": "none"}, "notes_on_the_results": {"notes": ["Within 1.5 eV of the Fermi level the density of states, per eV and atom and averaged over about 0.1 eV, is highest (1.34) at −0.60 eV. It stays above half of that from −1.18 to −0.23 eV. Within 1.5 eV of the Fermi level it is lowest (0.000) at the upper end of that range.", "The remaining notes are on the crystal's structure and ground state.", "Another structure of this formula, one from Alexandria in space group R3m, lies 10 meV per atom below the crystal."]}, "run_times": {"this_property": ["Our DFT code, r²SCAN single point with density of states (4 atoms, 726 k-points, 4,000-point k-mesh for the density of states): 53 s on 4 vCPUs (Intel Xeon)."]}}